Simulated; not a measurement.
{"formula": "FeOCl", "space_group": "Pmmn", "property": "the band gap in LAK, TASK, mTASK or HLE17, semilocal stand-ins for a hybrid", "method": {"name": "a meta-GGA made for gaps, starting from the crystal as relaxed in r²SCAN+U+rVV10 (U = 2.5 eV on Fe)", "program": "VASP 6.6.1", "settings": {"functional": "LAK"}, "run_in": "LAK", "in_general": "Each meta-GGA is self-consistent on the ground state's structure and magnetic order, without spin–orbit coupling. In our tests against measured gaps, mean errors for s–p semiconductors and wide-gap insulators were: TASK +0.1 and −0.5 eV, mTASK +0.4 and +0.5, LAK −0.2 and −2.4, HLE17 −0.3 and −1.7, and r²SCAN −0.6 and −2.5. All were low for oxides with empty d shells, and TASK averaged −0.7 in oxides and fluorides. VASP gives the levels, and our own scripts find the band edges. Any check in GPAW calls Libxc through a wrapper of our own for LAK and HLE17, and makes some of its PAW files afresh."}, "values": {"band_gap_in_LAK_in_eV": 1.67, "excess_of_the_least_direct_gap_over_the_band_gap_in_LAK_in_eV": 0}, "structure": {"origin_choice": 2, "cell": {"a": 3.297, "b": 3.779, "c": 7.9}, "sites": [["Fe", "2a", 0.25, 0.25, 0.1155], ["O", "2b", 0.25, 0.75, 0.048], ["Cl", "2b", 0.25, 0.75, 0.668]], "relaxed_in": "r²SCAN+U+rVV10 (U = 2.5 eV on Fe)", "starting_structure": "a measured one from the Crystallography Open Database"}, "notes_on_the_results": {"notes": ["Band gap in LAK, by VASP, on the structure and in the magnetic order that r²SCAN+U+rVV10 gave: 1.67 eV, direct. That is in the zone of the magnetic cell, which is twice as large as the crystal's primitive cell and folds its bands.", "Band gap in r²SCAN+U+rVV10 itself, by our DFT code in the ground state: 2.14 eV, indirect.", "Moments within atomic spheres in LAK: Fe 3.86 μB (r²SCAN+U+rVV10 has 3.89), O 0.20 μB (r²SCAN+U+rVV10 has 0.18), Cl 0.20 μB (r²SCAN+U+rVV10 has 0.18)."]}, "run_times": {"this_calculation": ["VASP, LAK ground state and band-edge search, including its r²SCAN start (12 atoms, 63 k-points, spin-polarised): 17 min on 16 vCPUs (Intel Xeon)."]}}